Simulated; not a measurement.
{"formula": "CrTe2", "space_group": "P-3m1", "property": "the elastic constants, and the bulk, shear and Young's moduli, in a hybrid", "method": {"name": "small strains in a hybrid, starting from the crystal as relaxed in r²SCAN0", "program": "dft", "run_in": "r²SCAN0", "in_general": "The crystal is strained slightly along each independent direction, in the hybrid that relaxed it and its own magnetic order. Each cell's atoms are relaxed on a coarse k-mesh, and r²SCAN's change of stress on a fine one corrects for that, except in a magnetic or correlated insulator, or where a strain nearly closes r²SCAN's gap. The moduli are Hill's means at 0 K. The DFT code relaxes the crystal and each strained cell's atoms, and gives the stresses. Our own scripts combine them and fit the constants.", "caveats": ["Those differ slightly, which adds to the error of any difference between the runs, and can by itself fail a check."]}, "caution": "Some of these results are doubtful; see the notes after them.", "structure": {"cell": {"a": 3.904, "c": 6.123}, "sites": [["Cr", "1a", 0, 0, 0], ["Te", "2d", "1/3", "2/3", 0.2492]], "relaxed_in": "r²SCAN0", "starting_structure": "a calculated one from the Materials Project"}, "values": {"bulk_modulus_in_GPa": 34, "shear_modulus_in_GPa": null, "Young's_modulus_in_GPa": null}, "notes_on_the_results": {"notes": ["There are no reliable elastic constants in r²SCAN0. The stiffness against some strain depends too strongly on the k-mesh. With 144 k-points on the coarse mesh in place of 98, the bulk and shear moduli are 34.2 and 10.2 GPa, and single strains' stiffnesses move by up to 89%.", "A linear fit to the stresses all the same gives, in GPa, C₁₁ = 51.7, C₁₂ = 27.1, C₁₃ = 29.9, C₃₃ = 33.8, C₄₄ = 6.2, C₁₄ = −2.0 (atoms relaxed under strains of about 2%, x along a and y in the plane of a and b). Hill's mean of those gives a bulk modulus of 33.6 GPa and a shear modulus of 7.5 GPa. These numbers may be far off, and don't count as results.", "Of them, the bulk modulus does hold on both meshes."], "on_the_method": {"caveats": ["There are no reliable elastic constants in r²SCAN0. The stiffness against some strain depends too strongly on the k-mesh. With 144 k-points on the coarse mesh in place of 98, the bulk and shear moduli are 34.2 and 10.2 GPa, and single strains' stiffnesses move by up to 89%."]}}, "run_times": {"this_calculation": ["r²SCAN relaxation in a fixed cell for the elastic constants, 5 runs (6 atoms, 1,734 k-points, spin-polarised): from 64 s (3 steps) to 3.4 min (4 steps) on 16 vCPUs (AMD EPYC), summing to 12 min.", "r²SCAN0 relaxation in a fixed cell for the elastic constants, 5 runs (6 atoms, 98 k-points, spin-polarised): from 2.8 min (3 steps) to 8.6 min (4 steps) on 16 vCPUs, summing to 26 min.", "r²SCAN single point for the elastic constants, 9 runs (6 atoms, spin-polarised): from 11 s (98 k-points) to 17 s (144 k-points) on 4 vCPUs (Intel Xeon), summing to 2.2 min.", "r²SCAN single point for the elastic constants, 5 runs (6 atoms, 1,734 k-points, spin-polarised): 15 to 57 s each on 16 vCPUs, summing to 2.7 min.", "r²SCAN0 single point for the elastic constants, 4 runs (6 atoms, 144 k-points, spin-polarised): 3.6 to 4.9 min each on 16 vCPUs, summing to 17 min.", "Together these used 16 vCPU-hours."]}}